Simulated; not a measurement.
{"fragment": "chain-C6", "formula": "C6", "abbreviations": {"chain-C6": "a chain of bare carbon atoms, C6"}, "face": "tetragonal WSi₂(112)", "about": "Part of a survey of atoms and small clusters of C, B, Si and P, some with N or O, which a precursor or co-reactant might leave in the thermal atomic layer deposition of WSi2 on itself. The slab was cut from the crystal at rev-vdW-DF2's lattice (a = 3.226, c = 7.858 Å), and is 8.4 Å thick, with its lowest 57% of atoms held and Si outermost. In rev-vdW-DF2 it had the lowest surface energy of 19 endings of 9 low-index faces that aren't polar, each in its smallest cell, at chemical potentials midway between those of the film's equilibria with its two neighbouring solids. In rev-vdW-DF2's tests of this slab with Cl, CO and an adatom, a finer k-mesh than the energies' moved an energy of adsorption by up to 0.005 eV (0.3%), a wider cell (where the site was the same) by 0.04 eV (2.4%), and more held layers by 0.09 eV (5.5%), where the percentages are of those energies' mean size. Its outer atoms shift off their symmetric places, in patterns that lie within 0.02 eV a cell of one another. The film is taken to be this form of the crystal, though it may grow in another, or be amorphous.", "method": "Plane-wave PAW DFT. rev-vdW-DF2 made the structures and vibrations, from starts that learned potentials proposed, and r²SCAN+rVV10, optB88-vdW and RPBE are single points on those structures. optB88-vdW is close kin to rev-vdW-DF2, so their agreement shows little, and RPBE has no dispersion, so it binds large fragments too weakly. A star marks what is adsorbed. Each fragment is alone in its cell on a clean face, where a film that grows is crowded and rough. Energies are electronic, with no zero-point energy unless they say so. The slab is W24Si60, with its lowest 48 atoms held, in a cell of 1.24 nm² by 22.5 Å, with a dipole correction. Its k-mesh is 2×2 shifted for structures and 3×3 for energies, which are extrapolated from a Gaussian smearing of 0.2 eV. Each energy had a search for lower electronic states. rev-vdW-DF2's also tested for a magnet, and the other methods have spin only where it found one. Free molecules and solids were relaxed in rev-vdW-DF2 too, in cells and meshes of their own, and each method has one cutoff for them and the slab. Atoms count as bonded within 1.22 times the sum of their covalent radii plus 0.1 Å, and hollows of different stacking aren't told apart. Wavenumbers are with the slab held still, so by the reduced mass the stretch of a bond to one of its atoms is too low, by up to about half where that atom is much the lighter.", "search": "The learned potential PET-MAD relaxed 112 starts, which were made by docking it at random sites. It then tried 96 changes to the lowest. Another learned potential relaxed 144 more starts. DFT relaxed 2 of the proposed structures.", "known_errors": ["Against 9 binding energies of H, O and small molecules on Ru, Rh and Ir, derived from measurements, the mean absolute error was 0.33 eV (29% of the mean size) in rev-vdW-DF2, 0.49 (43%) in r²SCAN+rVV10, 0.33 (29%) in optB88-vdW and 0.29 (25%) in RPBE. In rev-vdW-DF2, all of them were too strong. RPBE's error is mostly that of NH₃ and two alkanes, which it binds too weakly or not at all. In rev-vdW-DF2, 7 differences between them of over 0.2 eV (0.61 on average) were 25% off, and 100% had the right sign. So rev-vdW-DF2 missed our pass mark (0.2 eV and 25%, with differences under 50% off and 85% right in sign). Trends between faces are barely tested. No measured case had a halogen, a precursor or a large ligand, or was on Mo or a compound.", "No measured case had B, Si, P, a bare cluster or a C–C scission, and the error in an energy of formation grows with each atom.", "A random 75 early fragments were searched again, about three times as hard and from another seed. In rev-vdW-DF2 that found a state over 0.1 eV lower (3% of a mean formation energy) in 6 of them, by at most 0.8 eV. The larger ones among them had had about 50 to 65 starts on PET-MAD, where later ones have 112."], "first_starts_that_became_something_else_on_PET-MAD": {"ring-C6*": 1, "cyclo[C(C)C(CC)C]*": 1}, "formation_energy_eV": {"reaction": "6 CH4(g) → chain-C6* + 12 H2(g)", "rev-vdW-DF2": 9.87, "r²SCAN+rVV10": 10.99, "optB88-vdW": 9.87, "RPBE": 11.91, "range": "2.04 eV, 19% of their mean size (1.12 eV without RPBE)", "signs": "agree"}, "formation_energy_per_atom_eV": {"rev-vdW-DF2": 1.65, "r²SCAN+rVV10": 1.83, "optB88-vdW": 1.64, "RPBE": 1.99}, "in_rev-vdW-DF2": {"bonded": "C to 2 Si and 1 W; C to 1 Si and 1 W (×3); C to 1 Si; C to 2 Si", "bonds_to_the_slab_Å": {"C1–Si(s)": [1.83, 1.95], "C1–W(s)": [2.25], "C2–Si(s)": [1.91], "C2–W(s)": [2.23], "C3–Si(s)": [1.93], "C3–W(s)": [2.23], "C4–Si(s)": [1.91], "C4–W(s)": [2.33], "C5–Si(s)": [1.87], "C6–Si(s)": [1.85, 1.88]}, "own_bonds_Å": {"C1–C2": 1.46, "C2–C3": 1.45, "C3–C4": 1.48, "C4–C5": 1.46, "C5–C6": 1.4}, "bader_charge_e": -5.94, "bader_charges_e": {"C1": -1.54, "C2": -0.75, "C3": -0.73, "C4": -0.77, "C5": -0.69, "C6": -1.46}, "work_function_eV": {"clean": 4.63, "with_it": 4.55}, "d_band_centre_of_the_bonded_atoms_when_clean_eV": -0.31, "largest_move_of_a_slab_atom_Å": 0.64, "poses_and_their_eV_above_it_on_the_structures_mesh": [["C to 2 Si and 1 W; C to 1 Si and 1 W (×3); C to 1 Si; C to 2 Si", 0.0], ["C to 2 Si and 1 W; C to 1 Si and 1 W (×3); C to 1 Si; C to 2 Si", 0.25]], "structure_Å": "C1 0.00 0.00 0.06; C2 1.04 0.90 0.54; C3 2.35 0.36 0.88; C4 2.65 -1.09 0.80; C5 1.73 -2.21 0.89; C6 1.97 -3.59 0.80; Si(s) -0.69 0.67 -1.64; W(s) 1.84 -0.23 -1.21; Si(s) 0.03 -1.83 0.21; Si(s) 0.85 2.60 -0.29; Si(s) 3.91 1.19 0.12; Si(s) 4.26 -1.19 -0.22; Si(s) 0.73 -4.51 -0.23; Si(s) 3.38 -4.60 0.09"}, "run_times": ["a search for a fragment's poses with the learned potential PET-MAD (90 atoms): 471 s on 16 vCPUs (AMD EPYC).", "relaxations with a learned potential, and not DFT (90 atoms): 23 s on one shared H100.", "rev-vdW-DF2 relaxation of a slab, 3 runs (84 to 90 atoms): 26 to 202 s each on 16 vCPUs (AMD EPYC, Intel Xeon).", "rev-vdW-DF2 single point on a slab, with a search for lower electronic states, 3 runs (84 to 90 atoms): 18 to 584 s each on 16 vCPUs (AMD EPYC, Intel Xeon).", "r²SCAN+rVV10 single point on a slab, with a search for lower electronic states, 2 runs (84 to 90 atoms): 68 to 119 s each on 16 vCPUs (AMD EPYC).", "optB88-vdW single point on a slab, with a search for lower electronic states, 2 runs (84 to 90 atoms): 23 to 45 s each on 16 vCPUs (AMD EPYC, Intel Xeon).", "RPBE single point on a slab, with a search for lower electronic states, 2 runs (84 to 90 atoms): 18 to 85 s each on 16 vCPUs (AMD EPYC, Intel Xeon).", "rev-vdW-DF2 force constants of an adsorbate by finite differences in the DFT code (90 atoms): 341 s on 16 vCPUs (AMD EPYC)."]}